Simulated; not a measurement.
{"material": "amorphous La₅₆Al₄₄ oxynitride with 30% N", "family": "amorphous high-κ oxides", "design": {"base": "La", "second": "Al", "second_percent": 44, "third": null, "third_percent": 0, "fourth": null, "fourth_percent": 0, "nitrogen": 30}, "nominal_atomic_percent": {"Al": 19.09, "La": 24.3, "N": 16.98, "O": 39.62}, "method": "The learned potential PET-MAD-S 1.6 cooled 6 melts of about 99 atoms (starting temperature 3500 to 4100 K) at 78 to 90 K/ps, with its pressure corrected to DFT's, to 45% of their starting temperature, and then to 300 K in a few ps. r²SCAN+rVV10 then relaxed each glass's atoms and volume at 0 K. Springs kept the hot anions from pairing. So fast a quench leaves more disorder than a real glass has, and the composition may really crystallise or unmix. VASP then calculated the cells in r²SCAN+rVV10 at one k-point, without spin. A cell counts as relaxed if no force is over 0.15 eV/Å. A learned potential proposes how the ions follow a strain or a field, and directions in which it slides are pinned. That can leave one cell's modulus a fifth too high. The moduli are Voigt's averages, an upper bound. Neighbours are counted within 1.32 times the cation's usual distance to its three nearest anions, and their means are over the cations. The mean bond length averages each kind of bond's median. The formation energy is from the elements' crystals and molecules, whose runs had their own cutoff and k-meshes, with no correction. The electrons' responses are plain r²SCAN's. The spectrum is of independent electrons on a finer mesh, with the empty bands raised by HSE06's shift. Tauc's line is fitted where α is 30,000 to 200,000 per cm, and no gap is given where it ends well below the cells' lowest transitions. The index is at 633 nm, from ε∞ in a finite field, with that spectrum's dispersion.", "check_against_measurements": {"summary": "Against measurements on dense films and bulk glasses of oxides and oxynitrides, this method's mean error, and its root-mean-square error in a change, were: density 1% low and 5% (45 cases); Young's modulus 18% low and 21% (29 cases); index 1% high and 3% (34 cases); dielectric constant κ 3% low and 37% (76 cases); Tauc gap 13% low and 23% (31 cases, and 1 with no value). Over amorphous materials of all sorts, they were 1% high and 2% for 50 bond lengths, and 1% high and 13% for 53 coordination numbers. No formation energy or thermal conductivity was compared.", "properties": {"density": {"bar": "met", "least_change_taken_as_resolved": "12%"}, "Young's modulus": {"bar": "missed, with an error in a change of 21% (23% among films), against a bar of 11% and 64% for predicting no change", "least_change_taken_as_resolved": "26%"}, "refractive index": {"bar": "missed, with an error in a change of 4.1% among films, against a bar of 3.5% and 19% for predicting no change", "least_change_taken_as_resolved": "7%"}, "dielectric constant κ": {"bar": "missed, with an error in a change of 37% (45% among films), against a bar of 15% and 90% for predicting no change", "least_change_taken_as_resolved": "57%"}, "Tauc gap": {"bar": "missed, with an error in a change of 23%, against a bar of 9% and 39% for predicting no change", "least_change_taken_as_resolved": "26%"}, "mean bond length": {"bar": "missed, with an error in a change of 2.7% among films, against a bar of 2% and 22% for predicting no change", "least_change_taken_as_resolved": "4%"}, "mean coordination number": {"bar": "missed, with an error in a change of 13% (15% among films), against a bar of 10% and 69% for predicting no change", "least_change_taken_as_resolved": "17%"}}}, "known_limit": "In the comparison with measurements, five of nine films with much La or Zr had a calculated κ of 1.6 to 1.8 times the measured one, though two of LaLuO₃ had a third too little. So a rise in κ that comes from adding either may not be real.", "density_g_per_cm3": {"mean": 5.266, "standard_error": 0.018, "cells": 6}, "youngs_modulus_gpa": {"mean": 96.478, "standard_error": 3.06, "cells": 6}, "refractive_index": {"mean": 2.134, "standard_error": 0.01, "cells": 4}, "static_dielectric_constant": {"mean": 22.926, "standard_error": 1.303, "cells": 4}, "tauc_gap_ev": {"mean": 3.588, "standard_error": 0.08, "cells": 4}, "mean_coordination": {"mean": 5.37, "standard_error": 0.016, "cells": 6}, "mean_bond_length_angstrom": {"mean": 2.287, "standard_error": 0.004, "cells": 6}, "formation_energy_ev_per_atom": {"mean": -2.835, "standard_error": 0.007, "cells": 6}, "reuss_lower_bound_on_youngs_modulus_gpa": 91.245, "neighbours": {"Al": {"N": {"number": 1.743, "median_distance_angstrom": 1.859}, "O": {"number": 2.319, "median_distance_angstrom": 1.79}}, "La": {"N": {"number": 1.757, "median_distance_angstrom": 2.567}, "O": {"number": 4.639, "median_distance_angstrom": 2.502}}, "N": {"Al": {"number": 1.95, "median_distance_angstrom": 1.859}, "La": {"number": 2.505, "median_distance_angstrom": 2.567}}, "O": {"Al": {"number": 1.12, "median_distance_angstrom": 1.79}, "La": {"number": 2.855, "median_distance_angstrom": 2.502}}}, "spectrum": {"note": "Near and below the gap it includes the defect states that so fast a quench leaves.", "photon_energy_ev": [2.6, 3.1, 3.6, 4.1, 4.6, 5.1, 5.6, 6.1, 6.6], "epsilon_2": [0.0, 0.013, 0.069, 0.339, 1.062, 1.939, 2.742, 3.197, 3.643]}, "notes_on_the_results": {"remarks": ["HSE06's highest filled and lowest empty levels at Γ, which may be a defect's, lie 3.25, 3.53, 3.23, 2.93 eV apart in the cells. It puts the six levels on each side of the gap 0.88 eV further apart, on average, than r²SCAN does.", "Tauc's line is fitted to the cells' mean r²SCAN spectrum of independent electrons, raised by that much, where α is 30,000 to 200,000 cm⁻¹. α first reaches 10,000 cm⁻¹ at 3.75 eV and 100,000 cm⁻¹ at 4.65 eV.", "The cells' own indices are 2.135, 2.114, 2.160, 2.127, and those cells' mean density is 5.289 g/cm³."]}, "run_times": ["melt and quench on the learned potential PET-MAD-S 1.6 (with VASP's single points, to correct its pressure), 6 runs (97 to 99 atoms): 6,876 to 7,083 s each on 4 vCPUs (AMD EPYC).", "r²SCAN+rVV10 relaxation in VASP, 6 runs (97 to 99 atoms): 483 to 1,928 s each on 16 vCPUs (AMD EPYC).", "r²SCAN response to a field in VASP, 4 runs (97 to 99 atoms): 2,030 to 3,954 s each on 16 vCPUs (AMD EPYC).", "r²SCAN+rVV10 force constants in VASP, 4 runs (97 to 99 atoms): 704 to 1,454 s each on 16 vCPUs (AMD EPYC).", "r²SCAN+rVV10 elastic constants in VASP, 6 runs (97 to 99 atoms): 1,141 to 2,005 s each on 16 vCPUs (AMD EPYC, Intel Xeon).", "HSE06 levels in VASP, 4 runs (97 to 99 atoms): 301 to 482 s each on 16 vCPUs (AMD EPYC).", "r²SCAN optical spectrum in VASP, 4 runs (97 to 99 atoms): 870 to 1,671 s each on 16 vCPUs (AMD EPYC, Intel Xeon)."]}